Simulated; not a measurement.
{"formula": "Y2PtCu", "space_group": "Pmn2_1", "property": "orbital make-up of the electronic states", "method": {"name": "r²SCAN, with Löwdin's projections of the states", "program": "our DFT code", "known_error": "In our tests on 61 crystals, our DFT code and VASP agreed within 0.05 eV on a centre and 1 point on a share nine times in ten, but another choice of orbitals often changes a share by 10 to 60% of itself, and typically moves a centre by 0.1 eV, or by 0.3 for an early metal's d and 0.7 for a metal's p."}, "notes": ["Our DFT code projects the states on free atoms' orbitals, made orthogonal by Löwdin's method, and our own script averages over energy, so counts and shares are approximate.", "A shell's centre is the mean energy of the middle 80% of its filled states, over all its element's atoms, and its marks are the means around their 10% and 90% points. Its count includes its share of the bonds, so a formally empty shell has one too.", "Energies are from the Fermi level, and states are counted down to −12 eV, or −17 for Y 4d. A shell may have gaps between its marks, so its centre is a mean and needn't be a level. Weight in a distant band can pull a mark far out, and the centre too.", "Densities of states are of both spins, and are converged to about 5%, except beside narrow peaks and in dips. Those at the Fermi level are averaged over about 0.1 eV, so beside a steep edge they take in its tail.", "The rest of the states lies in shells that aren't named, such as most elements' outer s, or in no orbital, as between the atoms. Most metals' empty p shells aren't projected on, so their neighbours' counts and shares take in part of that weight.", "The d shell of Y is wide enough to take in part of the neighbours' states, so its weight in the filled states and at the Fermi level can be too high.", "These states are calculated without spin–orbit coupling, which would split Pt 5d."], "structure": {"cell": {"a": 4.452, "b": 7.141, "c": 5.491}, "sites": [["Y", "2a", 0, 0.0627, 0], ["Y", "2a", 0, 0.5706, 0.2239], ["Pt", "2a", 0, 0.2161, 0.4973], ["Cu", "2a", 0, 0.7105, 0.7275]], "relaxed_in": "r²SCAN", "starting_structure": "a calculated one from the Open Quantum Materials Database"}, "values": {"filled_shells": {"Y 4d": {"electrons_per_atom": 2.1, "centre_eV": -2.29, "lower_mark_eV": -4.7, "upper_mark_eV": -0.2}, "Pt 5d": {"electrons_per_atom": 9.0, "centre_eV": -3.65, "lower_mark_eV": -4.4, "upper_mark_eV": -2.5}, "Cu 3d": {"electrons_per_atom": 9.7, "centre_eV": -3.23, "lower_mark_eV": -4.1, "upper_mark_eV": -2.6}}, "states_at_the_fermi_level_per_eV_per_atom": 0.65, "mean_states_per_eV_per_atom_in_ranges_from_the_fermi_level": {"−1.5 to 0 eV": 0.49, "−0.3 to 0 eV": 0.65, "0 to 0.3 eV": 0.61, "0 to 1.5 eV": 0.83}, "shares_at_the_fermi_level_percent": {"Y 4d": 68, "Pt 5d": 5, "Cu 3d": 3, "the rest": 25}, "states_at_the_fermi_level_per_eV_per_atom_of_its_element": {"Y 4d": 0.89, "Pt 5d": 0.12, "Cu 3d": 0.068}}, "ground_state": {"method": "r²SCAN", "program": "our DFT code", "energy_above_hull_meV_per_atom": 0, "magnetic_order": "none"}, "notes_on_the_results": {"notes": ["Within 1.5 eV of the Fermi level the density of states, per eV and atom and averaged over about 0.1 eV, is highest (1.09) at +1.40 eV. Within 1.5 eV of the Fermi level it is lowest (0.17) at the lower end of that range."]}, "run_times": {"this_property": ["Our DFT code, r²SCAN single point with density of states (8 atoms, 280 k-points, 1,620-point k-mesh for the density of states): 40 s on 16 vCPUs (AMD EPYC)."]}}